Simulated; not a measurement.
{"formula": "C14H16O8S", "space_group": "P2_1", "property": "band gap", "method": {"name": "HSE06, without phonons or spin–orbit coupling, but for the values that name the coupling", "program": "dft", "known_error": "In our tests on crystals of molecules or rare-gas atoms, HSE06's gap was 2 to 4.6 eV narrower than our G₀W₀'s and 3.8 narrower than one measured band gap, though 0.3 above one edge of absorption."}, "notes": ["Coordinates of k are in the reciprocal axes of the conventional cell."], "structure": {"cell": {"a": 5.319, "b": 10.854, "c": 12.792, "beta": 101.14}, "sites": [["C", "2a", 0.0312, 0, 0.1579], ["C", "2a", 0.0396, 0.1592, 0.0162], ["C", "2a", 0.1307, 0.8898, 0.6549], ["C", "2a", 0.1183, 0.8921, 0.2108], ["C", "2a", 0.1371, 0.384, 0.4113], ["C", "2a", 0.1415, 0.0448, 0.0748], ["C", "2a", 0.1704, 0.264, 0.4777], ["C", "2a", 0.2698, 0.156, 0.4237], ["C", "2a", 0.2774, 0.4429, 0.5861], ["C", "2a", 0.32, 0.8292, 0.1803], ["C", "2a", 0.3447, 0.9798, 0.0461], ["C", "2a", 0.3564, 0.3094, 0.5774], ["C", "2a", 0.399, 0.8021, 0.8038], ["C", "2a", 0.4354, 0.8724, 0.0987], ["H", "2a", 0.0285, 0.8556, 0.2733], ["H", "2a", 0.0685, 0.6614, 0.4615], ["H", "2a", 0.1278, 0.5484, 0.819], ["H", "2a", 0.0873, 0.2415, 0.0657], ["H", "2a", 0.1148, 0.1702, 0.9433], ["H", "2a", 0.169, 0.6556, 0.0056], ["H", "2a", 0.1361, 0.1318, 0.3509], ["H", "2a", 0.2838, 0.3941, 0.363], ["H", "2a", 0.2916, 0.0769, 0.4776], ["H", "2a", 0.3713, 0.763, 0.8789], ["H", "2a", 0.4292, 0.0134, 0.9809], ["H", "2a", 0.4072, 0.322, 0.9235], ["H", "2a", 0.4567, 0.1777, 0.4054], ["H", "2a", 0.4998, 0.8898, 0.8163], ["H", "2a", 0.5016, 0.737, 0.7624], ["H", "2a", 0.4448, 0.8053, 0.4344], ["O", "2a", 0.0709, 0.7418, 0.4946], ["O", "2a", 0.1443, 0.8207, 0.742], ["O", "2a", 0.1661, 0.483, 0.488], ["O", "2a", 0.2484, 0.6449, 0.3022], ["O", "2a", 0.3072, 0.9442, 0.6296], ["O", "2a", 0.3035, 0.5072, 0.6636], ["O", "2a", 0.3202, 0.2401, 0.6679], ["O", "2a", 0.4507, 0.1181, 0.8234], ["S", "2a", 0.4356, 0.6938, 0.2466]], "relaxed_in": "r²SCAN+rVV10", "starting_structure": "a measured one from the Crystallography Open Database"}, "values": {"band_gap_eV": 5.02, "gap_type": "direct", "valence_top_at": "zone-boundary point k = (0.5, 0, −0.5)", "conduction_bottom_at": "zone-boundary point k = (0.5, 0, −0.5)", "least_direct_gap_eV": 5.02, "band_gap_with_spin_orbit_eV": 5.02}, "ground_state": {"method": "r²SCAN+rVV10", "program": "dft", "energy_above_hull_meV_per_atom": 237, "band_gap_eV": 4.19, "magnetic_order": "none"}, "notes_on_the_results": {"notes": ["The conduction bands are as low at the zone-boundary point k = (0.5, 0, 0), to within 0.01 eV.", "Spin–orbit coupling doesn't change the gap in r²SCAN on this structure, and so is taken not to change HSE06's.", "The remaining notes are on the crystal's structure and ground state.", "Its volume ends 6% smaller than in the measured structure from which it began. The calculation leaves out thermal and zero-point expansion."]}, "run_times": {"this_property": ["HSE06 single point with band energies (78 atoms, 8 k-points, bands at 4 k-points): 2.1 min on 32 vCPUs (Intel Xeon).", "r²SCAN single point, 2 runs (78 atoms): 14 s (16 k-points) and 58 s (56 k-points) on 16 vCPUs (Intel Xeon).", "r²SCAN single point with band energies, 2 runs (78 atoms, 16 k-points): 27 s (bands at 36 k-points) and 51 s (bands at 56 k-points) on 16 vCPUs.", "r²SCAN+SOC single point with band energies (78 atoms, 16 k-points, with a search for the band edges over many further k-points): 8.0 min on 16 vCPUs (Intel Xeon).", "Together these used 3.9 vCPU-hours.", "Of these, the runs added for a study of the band edges with spin–orbit coupling (methods run: r²SCAN, r²SCAN+SOC) used 2.8 vCPU-hours.", "A calculation may also rest on runs that weren't added for it."]}}